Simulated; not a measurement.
{"formula": "Ca2CoRhO6", "space_group": "P-1", "property": "magnetic ground state among collinear orders", "method": {"name": "r²SCAN+U (U = 2.3 eV on Co)", "program": "dft", "known_error": "On oxides and halides with a U in our tests, it told rightly whether a magnet has a net moment or is an antiferromagnet in 158 of 184, missed measured ordered moments by 0.3 μB on average, and gave an order to 10 of 11 that really have none. Its competing phases and elements may have used any of our builds. Put on one zero, their energies agreed within 0.13 meV per atom in nine of ten, but about one magnetic run in fifty ended in another state."}, "notes": ["The moments are spins alone, and a site's is that within a sphere whose radius is about 0.4 of its atom's shortest bond. That holds only a third to three quarters of a 4d or 5d ion's spin.", "A label such as O1 counts that element's sites, in the structure's order."], "caution": "Some of these results are doubtful; see the notes after them.", "values": {"magnetic_order": "antiferromagnetic", "kind_of_order_is_decided_in_this_method": false, "net_moment_μB_per_formula_unit": 0.0, "site_moments_μB": {"Co": [2.9, -2.9], "Rh": [0.96, -0.96], "O1": [0.25, -0.25], "O2": [0.24, -0.24], "O3": [0.22, -0.22, 0.07, -0.07]}, "list_of_orders": [{"order": "parallel spins", "energy_meV_per_magnetic_atom": 0}, {"order": "the ground state's order (spins opposed in none of the Co–Rh pairs at 3.77 Å, none at 3.83 Å and half at 3.89 Å)", "energy_meV_per_magnetic_atom": 0.8}, {"order": "spins opposed in half of the Co–Rh pairs at 3.77 Å, half at 3.83 Å, half at 3.89 Å and none of the Co–Co pairs at 5.34 Å", "energy_meV_per_magnetic_atom": 19.6}, {"order": "Co opposed to Rh (spins opposed in all of the Co–Rh pairs at 3.77 Å, all at 3.83 Å and all at 3.89 Å) (0.8 μB on Rh)", "energy_meV_per_magnetic_atom": 78}]}, "structure": {"cell": {"a": 5.363, "b": 5.408, "c": 5.385, "alpha": 119.54, "beta": 118.94, "gamma": 90.78}, "sites": [["Ca", "2i", 0.2643, 0.7653, 0.5172], ["Co", "1a", 0, 0, 0], ["Rh", "1e", 0.5, 0.5, 0], ["O", "2i", 0.1627, 0.6519, 0.9076], ["O", "2i", 0.3001, 0.1985, 0.0072], ["O", "2i", 0.3033, 0.2001, 0.5091]], "relaxed_in": "r²SCAN+U (U = 2.3 eV on Co)", "starting_structure": "a calculated one from the Alexandria database"}, "ground_state": {"method": "r²SCAN+U", "program": "dft", "energy_above_hull_meV_per_atom": 73}, "notes_on_the_results": {"notes": ["By their coarse meshes of k-points, the list's energies can be several meV off.", "In r²SCAN the crystal comes out ferromagnetic instead.", "The magnetic order is undecided, since the lowest states are too close to rank with confidence. One of them has a net moment of 6.0 μB per formula unit, and the values are for another. Spins are parallel out to 3.83 Å, and opposed in half of the Co–Rh pairs at 3.87 Å and in none of the Co–Co pairs at 5.36 Å. The spins form (001) layers 3.9 Å apart, two up and two down. The pairs that O bridges at over 140° are Co–O–Rh at 3.78 Å (157°) and 3.83 Å (151°), all parallel; and Co–O–Rh at 3.87 Å (157°), half opposed.", "This is the lowest state found from 14 collinear starts. The list's distances and energies, per Co or Rh atom, are from rougher runs with fewer k-points, on the structure relaxed from parallel spins. With the two compared states relaxed and with the full k-points, this state lies 3.0 meV per Co or Rh atom below parallel spins. The list leaves out further states, from +22 up.", "In its magnetic order, a distortion shifts atoms by up to 0.02 Å, which is averaged out in the structure that is given.", "The electrons with a U may settle in several states, and this is the lowest that a search found in this cell.", "The crystal comes out as a metal with its U, which suits insulators: a U favours moments, and an order of charges or orbitals that would open a gap can be missed.", "The ground state leaves out spin–orbit coupling, which is strong on Rh, and can change or remove the moments, and with them the order and any gap."]}}